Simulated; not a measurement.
{"formula": "LiCaPO4", "space_group": "P31c", "property": "Raman spectrum", "method": {"name": "harmonic modes at Γ, from force constants, Born charges and Raman tensors by perturbation theory in r²SCAN, with Placzek's formula for a powder's areas at 532 nm and 300 K, off resonance", "program": "The DFT code, with our own scripts for the modes, their symmetries and their areas", "known_error": "In our tests on 40 insulators, half of 110 measured Raman lines were met within 1.4%, and nine in ten within 7%; the line of largest area was the one that is measured strongest in 8 of 10 crystals (whose spectra we took from memory), and no efficiency was set against a measured one."}, "notes": ["Strongest means of largest area. Widths aren't calculated, and a narrow line may stand taller.", "Only a few kinds of bond are examined in naming a mode's motion, so it may also stretch others.", "Polar modes are given at their transverse frequencies, with only the Raman area that is scattered within about 15 cm⁻¹ of those. Their longitudinal and oblique waves scatter at other frequencies, and are left out of the lines, the total and the shares.", "Stability away from Γ wasn't calculated.", "The remaining notes are on the crystal's structure and ground state.", "The gap in r²SCAN is typically 20 to 30% too narrow, by our tests."], "caution": "Some of these results are doubtful; see the notes after them.", "structure": {"cell": {"a": 7.493, "c": 9.98}, "sites": [["Li", "6c", 0.0415, 0.234, 0], ["Ca", "6c", 0.0157, 0.533, 0.2226], ["P", "2a", 0, 0, 0.245], ["P", "2b", "1/3", "2/3", 0.5002], ["P", "2b", "1/3", "2/3", 0.9287], ["O", "2a", 0, 0, 0.3998], ["O", "2b", "1/3", "2/3", 0.0829], ["O", "2b", "1/3", "2/3", 0.3452], ["O", "6c", 0.1036, 0.8786, 0.1917], ["O", "6c", 0.1646, 0.4589, 0.5543], ["O", "6c", 0.2144, 0.4464, 0.8718]], "relaxed_in": "r²SCAN", "starting_structure": "a measured one from the Crystallography Open Database"}, "values": {"lines_allowed_by_symmetry": 61, "strongest_line_cm-1": 977, "strongest_line_percent_of_area": 19, "strongest_line_efficiency_1e-9_per_cm_per_sr": 20, "total_efficiency_1e-9_per_cm_per_sr": 110, "lines": [{"frequency_cm-1": 41, "symmetry": "A1", "area_percent_of_strongest": null, "kinetic_energy_and_motion": "O 83%, Ca 16%; turns PO₄ groups"}, {"frequency_cm-1": 83, "symmetry": "E", "area_percent_of_strongest": 3, "kinetic_energy_and_motion": "O 50%, Ca 45%"}, {"frequency_cm-1": 106, "symmetry": "E", "area_percent_of_strongest": 7, "kinetic_energy_and_motion": "O 52%, Ca 26%, P 16%"}, {"frequency_cm-1": 125, "symmetry": "E", "area_percent_of_strongest": 1, "kinetic_energy_and_motion": "O 44%, Ca 41%"}, {"frequency_cm-1": 126, "symmetry": "A1", "area_percent_of_strongest": 21, "kinetic_energy_and_motion": "Ca 69%, O 28%"}, {"frequency_cm-1": 144, "symmetry": "E", "area_percent_of_strongest": "<1", "kinetic_energy_and_motion": "O 43%, Ca 36%, P 21%"}, {"frequency_cm-1": 156, "symmetry": "E", "area_percent_of_strongest": 2, "kinetic_energy_and_motion": "O 53%, Ca 30%"}, {"frequency_cm-1": 157, "symmetry": "A1", "area_percent_of_strongest": 1, "kinetic_energy_and_motion": "O 53%, Ca 26%, P 17%"}, {"frequency_cm-1": 162, "symmetry": "A1", "area_percent_of_strongest": "<1", "kinetic_energy_and_motion": "O 82%"}, {"frequency_cm-1": 168, "symmetry": "E", "area_percent_of_strongest": 5, "kinetic_energy_and_motion": "O 50%, Ca 32%"}, {"frequency_cm-1": 175, "symmetry": "E", "area_percent_of_strongest": 5, "kinetic_energy_and_motion": "O 59%, Ca 31%"}, {"frequency_cm-1": 190, "symmetry": "E", "area_percent_of_strongest": 3, "kinetic_energy_and_motion": "O 52%, Ca 30%, P 15%"}, {"frequency_cm-1": 199, "symmetry": "E", "area_percent_of_strongest": 12, "kinetic_energy_and_motion": "O 48%, Ca 31%, P 17%"}, {"frequency_cm-1": 206, "symmetry": "E", "area_percent_of_strongest": 9, "kinetic_energy_and_motion": "O 50%, Ca 29%, P 18%"}, {"frequency_cm-1": 210, "symmetry": "E", "area_percent_of_strongest": 3, "kinetic_energy_and_motion": "O 64%, Ca 21%"}, {"frequency_cm-1": 213, "symmetry": "A1", "area_percent_of_strongest": 7, "kinetic_energy_and_motion": "Ca 40%, O 36%, P 24%"}, {"frequency_cm-1": 220, "symmetry": "E", "area_percent_of_strongest": 1, "kinetic_energy_and_motion": "O 47%, Ca 41%"}, {"frequency_cm-1": 233, "symmetry": "E", "area_percent_of_strongest": "<1", "kinetic_energy_and_motion": "O 61%, Ca 29%"}, {"frequency_cm-1": 238, "symmetry": "E", "area_percent_of_strongest": 5, "kinetic_energy_and_motion": "Ca 56%, O 35%"}, {"frequency_cm-1": 254, "symmetry": "E", "area_percent_of_strongest": 5, "kinetic_energy_and_motion": "O 55%, Ca 35%"}, {"frequency_cm-1": 256, "symmetry": "A1", "area_percent_of_strongest": 1, "kinetic_energy_and_motion": "O 85%; turns PO₄ groups"}, {"frequency_cm-1": 271, "symmetry": "E", "area_percent_of_strongest": 2, "kinetic_energy_and_motion": "O 91%; turns PO₄ groups"}, {"frequency_cm-1": 272, "symmetry": "A1", "area_percent_of_strongest": "<1", "kinetic_energy_and_motion": "Ca 56%, O 36%"}, {"frequency_cm-1": 286, "symmetry": "E", "area_percent_of_strongest": 7, "kinetic_energy_and_motion": "O 51%, Ca 43%"}, {"frequency_cm-1": 317, "symmetry": "A1", "area_percent_of_strongest": 6, "kinetic_energy_and_motion": "Ca 53%, O 41%"}, {"frequency_cm-1": 355, "symmetry": "E", "area_percent_of_strongest": "<1", "kinetic_energy_and_motion": "Li 76%, O 22%"}, {"frequency_cm-1": 362, "symmetry": "A1", "area_percent_of_strongest": 1, "kinetic_energy_and_motion": "Li 83%"}, {"frequency_cm-1": 382, "symmetry": "E", "area_percent_of_strongest": "<1", "kinetic_energy_and_motion": "Li 70%, O 29%"}, {"frequency_cm-1": 394, "symmetry": "E", "area_percent_of_strongest": 16, "kinetic_energy_and_motion": "Li 52%, O 46%"}, {"frequency_cm-1": 405, "symmetry": "E", "area_percent_of_strongest": 5, "kinetic_energy_and_motion": "Li 50%, O 49%"}, {"frequency_cm-1": 421, "symmetry": "E", "area_percent_of_strongest": 13, "kinetic_energy_and_motion": "O 77%, Li 20%; bends PO₄ groups"}, {"frequency_cm-1": 427, "symmetry": "A1", "area_percent_of_strongest": 1, "kinetic_energy_and_motion": "Li 77%, O 20%"}, {"frequency_cm-1": 433, "symmetry": "E", "area_percent_of_strongest": 7, "kinetic_energy_and_motion": "O 72%, Li 25%; bends PO₄ groups"}, {"frequency_cm-1": 446, "symmetry": "E", "area_percent_of_strongest": "<1", "kinetic_energy_and_motion": "O 90%; bends PO₄ groups"}, {"frequency_cm-1": 459, "symmetry": "E", "area_percent_of_strongest": 7, "kinetic_energy_and_motion": "O 67%, Li 31%; bends PO₄ groups"}, {"frequency_cm-1": 468, "symmetry": "E", "area_percent_of_strongest": 9, "kinetic_energy_and_motion": "O 64%, Li 35%; bends PO₄ groups"}, {"frequency_cm-1": 476, "symmetry": "E", "area_percent_of_strongest": 5, "kinetic_energy_and_motion": "O 85%; bends PO₄ groups"}, {"frequency_cm-1": 509, "symmetry": "E", "area_percent_of_strongest": 1, "kinetic_energy_and_motion": "Li 55%, O 41%"}, {"frequency_cm-1": 523, "symmetry": "E", "area_percent_of_strongest": 5, "kinetic_energy_and_motion": "Li 48%, O 47%"}, {"frequency_cm-1": 540, "symmetry": "A1", "area_percent_of_strongest": "<1", "kinetic_energy_and_motion": "Li 77%, O 17%"}, {"frequency_cm-1": 569, "symmetry": "E", "area_percent_of_strongest": 5, "kinetic_energy_and_motion": "O 74%, P 24%; bends PO₄ groups"}, {"frequency_cm-1": 572, "symmetry": "E", "area_percent_of_strongest": 5, "kinetic_energy_and_motion": "O 72%, P 25%; bends PO₄ groups"}, {"frequency_cm-1": 583, "symmetry": "A1", "area_percent_of_strongest": 1, "kinetic_energy_and_motion": "O 71%, P 27%; bends PO₄ groups"}, {"frequency_cm-1": 586, "symmetry": "E", "area_percent_of_strongest": "<1", "kinetic_energy_and_motion": "O 76%, P 17%; bends PO₄ groups"}, {"frequency_cm-1": 591, "symmetry": "E", "area_percent_of_strongest": "<1", "kinetic_energy_and_motion": "O 71%, P 16%; bends PO₄ groups"}, {"frequency_cm-1": 610, "symmetry": "E", "area_percent_of_strongest": 3, "kinetic_energy_and_motion": "O 62%, Li 20%, P 17%; bends PO₄ groups"}, {"frequency_cm-1": 613, "symmetry": "E", "area_percent_of_strongest": 9, "kinetic_energy_and_motion": "O 66%, P 17%, Li 17%; bends PO₄ groups"}, {"frequency_cm-1": 618, "symmetry": "A1", "area_percent_of_strongest": 2, "kinetic_energy_and_motion": "O 64%, P 19%, Li 16%; bends PO₄ groups"}, {"frequency_cm-1": 627, "symmetry": "A1", "area_percent_of_strongest": 7, "kinetic_energy_and_motion": "O 61%, P 20%, Li 17%; bends PO₄ groups"}, {"frequency_cm-1": 920, "symmetry": "A1", "area_percent_of_strongest": 96, "kinetic_energy_and_motion": "O 98%; stretches P–O symmetrically"}, {"frequency_cm-1": 949, "symmetry": "A1", "area_percent_of_strongest": 56, "kinetic_energy_and_motion": "O 98%; stretches P–O symmetrically"}, {"frequency_cm-1": 977, "symmetry": "A1", "area_percent_of_strongest": 100, "kinetic_energy_and_motion": "O 93%; stretches P–O"}, {"frequency_cm-1": 981, "symmetry": "E", "area_percent_of_strongest": 9, "kinetic_energy_and_motion": "O 56%, P 44%; stretches P–O antisymmetrically"}, {"frequency_cm-1": 983, "symmetry": "E", "area_percent_of_strongest": 14, "kinetic_energy_and_motion": "O 55%, P 45%; stretches P–O antisymmetrically"}, {"frequency_cm-1": 1015, "symmetry": "A1", "area_percent_of_strongest": 12, "kinetic_energy_and_motion": "O 57%, P 43%; stretches P–O antisymmetrically"}, {"frequency_cm-1": 1047, "symmetry": "A1", "area_percent_of_strongest": 3, "kinetic_energy_and_motion": "O 62%, P 38%; stretches P–O antisymmetrically"}, {"frequency_cm-1": 1055, "symmetry": "E", "area_percent_of_strongest": 3, "kinetic_energy_and_motion": "O 58%, P 42%; stretches P–O antisymmetrically"}, {"frequency_cm-1": 1062, "symmetry": "E", "area_percent_of_strongest": 3, "kinetic_energy_and_motion": "O 57%, P 43%; stretches P–O antisymmetrically"}, {"frequency_cm-1": 1078, "symmetry": "A1", "area_percent_of_strongest": 6, "kinetic_energy_and_motion": "O 58%, P 42%; stretches P–O antisymmetrically"}, {"frequency_cm-1": 1090, "symmetry": "E", "area_percent_of_strongest": 3, "kinetic_energy_and_motion": "O 59%, P 41%; stretches P–O antisymmetrically"}, {"frequency_cm-1": 1100, "symmetry": "E", "area_percent_of_strongest": "<1", "kinetic_energy_and_motion": "O 58%, P 41%; stretches P–O antisymmetrically"}], "optical_modes_by_where_symmetry_allows_them": {"Raman and infrared": "20A1 + 41E", "neither Raman nor infrared": "21A2"}, "mean_electronic_permittivity": 2.67}, "ground_state": {"method": "r²SCAN", "program": "dft", "energy_above_hull_meV_per_atom": 4, "magnetic_order": "none"}, "notes_on_the_results": {"notes": ["Its lines under 50 cm⁻¹ aren't counted among the strongest, in the shares or in the efficiencies. They lie close to the laser's own line, and their areas go nearly as the inverse square of an unsure frequency. As calculated, and in percent of the strongest line above 50 cm⁻¹, the area is 26 at 41 cm⁻¹.", "The line at 920 cm⁻¹ is 96% as strong as the strongest, so a small error could make them change places.", "In the vibration at 977 cm⁻¹, with the largest move of an atom taken as 0.1 Å, the first-order changes of length include 0.00 to +0.12 Å for P–O (1.53 to 1.56 Å long, and changing most at 1.55), −0.06 to +0.01 Å for Li–O (1.89 to 2.02 Å long, and changing most at 1.89) and −0.05 to 0.00 Å for Ca–O (2.33 to 2.53 Å long, and changing most at 2.40).", "For the three strongest lines above 50 cm⁻¹, the sites with at least 15% of the kinetic energy are: O5 (45%) and O3 (42%) in the A1 line at 977 cm⁻¹; O4 (77%) and O1 (20%) in the A1 line at 920 cm⁻¹; O6 (63%) and O2 (29%) in the A1 line at 949 cm⁻¹. An element's sites are numbered in the structure's order.", "The polar mode at 41 cm⁻¹ is so soft that a small error in the forces would move it far."]}, "run_times": {"this_property": ["r²SCAN DFPT Γ-point phonons, permittivity and Born charges with their ground state (42 atoms, 3×3×3 k-mesh, further k-points of its own for the field's response): 3.9 min on 16 vCPUs (Intel Xeon).", "r²SCAN DFPT Raman tensors and χ⁽²⁾ with their ground state (42 atoms, 18 k-points, further k-points of its own for the field's response): 4.0 min on 16 vCPUs (Intel Xeon).", "Together these used 2.1 vCPU-hours."]}}